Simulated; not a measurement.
{"step": "Ru(cymene)(tmm)* → Ru(tmm)* + cymene*", "covered_by": "H*, 16 in the cell, or 10.1 a nm²", "abbreviations": {"tmm": "trimethylenemethane, C4H6", "cymene": "p-cymene, C10H14"}, "face": "Ru(0001)", "about": "Part of a network of reactions for the thermal atomic layer deposition of Ru on itself. The slab was cut from the crystal at rev-vdW-DF2's lattice (a = 2.711, c = 4.276 Å), and is 6.4 Å thick, with its lowest 50% of atoms held. In rev-vdW-DF2's tests of this slab with Cl, CO and an adatom, a finer k-mesh than the energies' moved an energy of adsorption by up to 0.01 eV (0.5%), a wider cell (where the site was the same) by 0.01 eV (0.6%), and more held layers by 0.07 eV (3.3%), where the percentages are of those energies' mean size.", "method": "Plane-wave PAW DFT in our DFT code. rev-vdW-DF2 made the structures and vibrations, from starts that learned potentials proposed, and r²SCAN+rVV10, optB88-vdW and RPBE are single points on those structures. optB88-vdW is close kin to rev-vdW-DF2, so their agreement shows little. RPBE has no dispersion, so it binds large fragments too weakly, to the slab and to each other. A star marks what is adsorbed. Energies are electronic, with no zero-point energy unless they say so. PET-MAD ran with D3 dispersion. The slab is Ru100, with its lowest 50 atoms held, in a cell of 1.59 nm² by 27.5 Å, with a dipole correction. Its k-mesh is 2×2 shifted for structures and 3×3 shifted for energies, which are extrapolated from a Gaussian smearing of 0.2 eV. Each energy had a search for lower electronic states. rev-vdW-DF2's also tested for a magnet, and the other methods have spin only where it found one. In a bond or a structure the slab's atoms are marked (s) and the layer's (l), and z is from the slab's highest atom under the layer alone. Atoms count as bonded within 1.22 times the sum of their covalent radii plus 0.1 Å, and hollows of different stacking aren't told apart. Wavenumbers are with the slab held still, so by the reduced mass the stretch of a bond to one of its atoms is too low, by up to about half where that atom is much the lighter. The layer is held still too, so the stretch of a heavy atom's bond to one of its light atoms can be several times too low. The layer's copies are spectators, and whatever the equation names is added to them. Every structure has that same count, which stay whole on the slab but are arranged anew, and its energy is taken against the layer alone, as its own search arranged it, which needn't be the lowest way. What is added can squeeze the spectators into the rest of a small cell, which can cost more than on a wide face at this coverage. Only a metal atom that is added, bare or in a complex, may bond to spectators, and not if one of its ligands is their like. Any other bond to one counts as another species, and so as another step. Whether such a layer would form, or last at a process's temperature, isn't tested here. Each reactant and product is at its lowest found, in a cell of its own with the whole layer. But Ru(cymene)(tmm)* was sought by landing the free molecule, so a lower form may lie behind a barrier. A path may pass through such a form, and the values still count from the given one.", "the_layer_alone_in_rev-vdW-DF2": {"copies_by_their_bonds": {"H to 3 Ru": 16}}, "search": "The learned potential PET-MAD began 64 scans, tried tops in 48 further arrangements of the spectators, and refined the lowest. DFT tried 4 of its lowest paths, and a lower one may exist. Moves between sites, of the spectators too, are taken to be faster than the step.", "known_errors": ["Against 15 barriers of small molecules on Ru, Rh, Ir and NiAl, derived from measurements (three are those of functionals that match molecular beams, one of them RPBE), the mean absolute error was 0.41 eV (46% of the mean size) in rev-vdW-DF2, 0.50 (55%) in r²SCAN+rVV10, 0.35 (39%) in optB88-vdW and 0.16 (18%) in RPBE. On average rev-vdW-DF2 put the 7 from the gas 0.56 eV (77%) too low, the 5 splittings on the surface 0.29 eV (31%) too low and the 3 recombinations 0.28 eV (22%) too high. In rev-vdW-DF2, 29 differences between them of over 0.2 eV (0.87 on average) were 58% off, and 86% had the right sign. So rev-vdW-DF2 missed our pass mark (0.2 eV and 25%, with differences under 50% off and 85% right in sign). RPBE met it. Trends between faces are barely tested. No measured case had a halogen, a precursor or a large ligand, or was on Mo or a silicide.", "In all 26 whole reactions that were checked against tabulated enthalpies (of metal halides, carbonyls and RuO₄), all four methods put the way from the gaseous precursor to the film too far uphill, by a mean 1.6 to 1.9 eV a molecule (47% to 57% of the mean size). Their spread doesn't show this error, and how it's shared among the steps is unknown.", "That check is of clean faces. Among spectators only two values were checked, water's binding among O on Ru and CO's barrier to burning among O on Rh (with 0.44 of a layer, against the measured 0.5), and the mean absolute error was 0.18 eV (20% of the mean size) in rev-vdW-DF2, 0.33 (37%) in r²SCAN+rVV10, 0.18 (21%) in optB88-vdW and 0.27 (30%) in RPBE. These are too few for a pass.", "A lower arrangement may exist. A fragment that is no step's reactant has seldom had such a start.", "Of 161 random states and tops on covered faces, a search twice as long from another seed found one lower by over 0.1 eV for 29 (18%), by 1.12 eV at most, and only a higher one for 25. It found one for 1 of the 2 that had none.", "In 14 random cases with no spin in the narrower cells, VASP's r²SCAN+rVV10 gave the saddles' heights over their two ends within 0.008 eV of this program's on average (1.0% of their mean size), and 0.04 eV at worst."], "outcome": "The top is a saddle that was converged on DFT's forces, with a negative curvature along its mode. DFT relaxations from its two sides gave the structures before and after it. Those could stop at 0.05 eV/Å, so either may be a shelf and no true minimum. It's the highest point of a path of several stages, not all of which DFT followed. The reactants are still whole on both sides of this saddle, so it only changes how they're bound. ", "top_above_the_reactants_eV": {"covered": {"rev-vdW-DF2": 1.05, "r²SCAN+rVV10": 1.02, "optB88-vdW": 1.08, "RPBE": 0.92, "range": "0.16 eV, 16% of their mean size (0.06 eV without RPBE)"}, "clean": {"rev-vdW-DF2": 0.88, "r²SCAN+rVV10": 0.87, "optB88-vdW": 0.88, "RPBE": 0.69}}, "top_above_the_free_molecule_eV": {"covered": {"rev-vdW-DF2": -0.3, "r²SCAN+rVV10": -0.78, "optB88-vdW": -0.27, "RPBE": 2.42, "range": "3.20 eV, 340% of their mean size (0.51 eV without RPBE)", "signs": "differ, but only by RPBE's"}, "clean": {"rev-vdW-DF2": -0.92, "r²SCAN+rVV10": -1.41, "optB88-vdW": -0.85, "RPBE": 1.73}}, "rise_of_the_top_from_the_clean_face_eV": {"rev-vdW-DF2": 0.62, "r²SCAN+rVV10": 0.63, "optB88-vdW": 0.58, "RPBE": 0.69, "range": "0.11 eV, 17% of their mean size (0.05 eV without RPBE)", "signs": "agree"}, "rates": {"about": "By transition-state theory, at kT/h over the highest in free energy of the top and the two sides, with no tunnelling, diffusion or count of equivalent paths. Where two fragments meet, a constant is per site, and is to be multiplied by both coverages. The adsorbate's atoms vibrate harmonically on a rigid slab, with imaginary modes and those under 50 cm⁻¹ raised to that, which understates the entropy of what is loosely bound. They leave out the layer's own vibrations and the entropy of its arrangements. The products apart have no energy here, so no rise to them is counted.", "°C": [200, 300, 400], "forward": {"rev-vdW-DF2_zero_point_change_to_the_top_eV": -0.09, "rev-vdW-DF2_prefactor_over_the_top_at_300_°C_per_s": "1.2e+13", "log10_rate_constant_per_s": {"rev-vdW-DF2": [2.8, 4.6, 5.9], "r²SCAN+rVV10": [3.1, 4.9, 6.1], "optB88-vdW": [2.6, 4.4, 5.7], "RPBE": [4.3, 5.8, 6.9], "range": [1.7, 1.4, 1.2], "range_without_RPBE": [0.5, 0.5, 0.4]}}, "from_the_gas": {"about": "Of an ideal gas that is trapped at every collision, and then either leaves or takes this step, on 15 sites a nm². It assumes a free way to where the path begins, which may be a ready hole in the layer, so the real chance may be orders of magnitude lower.", "collisions_per_site_and_s_at_10_Pa": [4700.0, 4300.0, 4000.0], "log10_chance_per_collision_if_the_way_in_is_free": {"rev-vdW-DF2": [-1.4, -2.0, -2.5], "r²SCAN+rVV10": [0.0, 0.0, 0.0], "optB88-vdW": [-1.6, -2.2, -2.6], "RPBE": [-30.3, -25.9, -22.8], "range": [30.3, 25.9, 22.8], "range_without_RPBE": [1.6, 2.2, 2.6]}}}, "in_rev-vdW-DF2": {"apart": {"Ru(cymene)(tmm)*": "C to 1 Ru (×3); H to 1 Ru"}, "along_the_path": {"before": {"eV_against_the_top_on_the_structures_mesh": -0.92, "parting_Ru1–C32_Å": 2.24, "bonded": "H to 1 Ru; C to 1 Ru (×2)"}, "top": {"eV_against_the_top_on_the_structures_mesh": 0.0, "parting_Ru1–C32_Å": 2.3, "bonded": "C to 1 Ru (×5)"}, "after": {"eV_against_the_top_on_the_structures_mesh": -0.14, "parting_Ru1–C32_Å": 2.29, "bonded": "C to 1 Ru (×4)"}}, "at_the_top": {"bonds_to_the_slab_Å": {"C17–Ru(s)": [2.19], "C19–Ru(s)": [2.44], "C21–Ru(s)": [2.19], "C32–Ru(s)": [2.52], "C34–Ru(s)": [2.18]}, "own_bonds_Å": {"Ru1–C2": 2.1, "Ru1–C5": 2.0, "C2–C5": 1.45, "Ru1–C6": 2.15, "C5–C6": 1.44, "Ru1–C9": 2.12, "C5–C9": 1.45, "C12–C16": 1.5, "C16–C17": 1.42, "C17–C19": 1.45, "C19–C21": 1.45, "C21–C22": 1.53, "C22–C24": 1.54, "C22–C28": 1.52, "Ru1–C32": 2.3, "C21–C32": 1.46, "Ru1–C34": 2.33, "C16–C34": 1.45, "C32–C34": 1.47}, "bader_charge_e": -0.24, "bader_charges_e": {"Ru1": 0.52, "C2": -0.11, "C5": -0.07, "C6": -0.14, "C9": -0.12, "C12": -0.02, "C16": -0.06, "C17": -0.11, "C19": -0.13, "C21": -0.1, "C22": 0.07, "C24": 0.01, "C28": -0.0, "C32": -0.23, "C34": -0.23}, "work_function_eV": {"the_layer_alone": 5.28, "with_it": 4.21}, "wavenumbers_cm-1": "66i 30 38 45 63 69 80 92 95 105 130 144 188 205 228 254 289 299 328 333 344 355 360 375 405 423 441 463 474 480 545 555 628 643 649 715 731 740 745 749 762 774 848 861 882 896 909 915 925 928 933 944 977 979 993 999 1004 1015 1061 1084 1104 1139 1157 1197 1250 1257 1284 1302 1318 1320 1336 1341 1354 1361 1367 1386 1403 1420 1421 1429 1434 1436 1440 1448 1455 2592 2760 2843 2846 2862 2870 2899 2928 2975 2999 3002 3006 3009 3017 3017 3030 3048 3084 3087 3099", "to_the_nearest_spectators_Å": ["H33–H(l) 2.19", "H20–H(l) 2.29", "H31–H(l) 2.39"], "structure_Å": "Ru1 0.00 0.00 4.13; C2 0.90 1.90 4.22; H3 0.43 2.67 3.61; H4 1.99 1.88 4.17; C5 0.24 1.48 5.45; C6 0.85 0.34 6.08; H7 1.95 0.28 6.11; H8 0.34 -0.15 6.91; C9 -1.19 1.33 5.27; H10 -1.78 0.87 6.06; H11 -1.72 2.09 4.69; C12 -3.57 -0.45 2.68; H13 -3.37 0.07 3.63; H14 -3.93 0.39 2.01; H15 -4.40 -1.16 2.81; C16 -2.32 -1.11 2.19; C17 -2.24 -2.53 2.15; H18 -3.07 -3.12 2.55; C19 -0.94 -3.17 2.05; H20 -0.91 -4.23 2.35; C21 0.30 -2.44 2.24; C22 1.38 -3.08 3.11; H23 1.70 -4.02 2.61; C24 0.80 -3.43 4.49; H25 1.57 -3.88 5.13; H26 -0.05 -4.13 4.42; H27 0.45 -2.50 4.99; C28 2.61 -2.19 3.29; H29 3.42 -2.75 3.78; H30 2.37 -1.32 3.93; H31 3.01 -1.80 2.34; C32 0.20 -1.00 2.07; H33 1.12 -0.37 2.15; C34 -1.10 -0.33 2.10; H35 -1.12 0.75 2.40; Ru(s) -2.48 -2.48 -0.02; Ru(s) 0.30 -2.52 0.05; Ru(s) -1.11 -0.11 -0.06; H(l) 1.61 1.43 1.01; H(l) 0.29 -5.64 1.01; H(l) 4.34 -3.28 1.01"}}, "notes": ["On the clean face, the saddle's mode hardly changes the reacting Ru–C distance, so it's mainly another motion, such as a turn, a slide or an approach to the slab.", "In RPBE the reactant lies above the free molecule at this structure, so barriers and rates from that state mean little there."], "doubts": ["The barrier to getting through the layer from the gas has no estimate here, and may be what limits this step."], "run_times": ["a search for a fragment's layers with the learned potential PET-MAD (138 atoms): 2,236 s on 16 vCPUs (AMD EPYC).", "anneals by molecular dynamics, and relaxations with a learned potential, and not DFT (116 atoms): 110 s on one shared H100.", "relaxations with a learned potential, and not DFT (116 atoms): 1 s on one shared H100.", "rev-vdW-DF2 relaxation of a slab in our DFT code, 5 runs (116 atoms): 65 to 170 s each on 16 vCPUs (AMD EPYC, Intel Xeon).", "rev-vdW-DF2 single point on a slab in our DFT code, with a search for lower electronic states, 4 runs (116 to 151 atoms): 39 to 1,201 s each on 16 vCPUs (AMD EPYC).", "a search for a fragment's poses with the learned potential PET-MAD (135 atoms): 1,266 s on 16 vCPUs (AMD EPYC).", "a search for a step's saddles with the learned potential PET-MAD, 2 runs (135 to 151 atoms): 8,008 to 8,056 s each on 16 vCPUs (AMD EPYC).", "a search for a fragment's poses among spectators with the learned potential PET-MAD (151 atoms): 578 s on 16 vCPUs (AMD EPYC).", "rev-vdW-DF2 search for a saddle and its ends in our DFT code, with the learned potential PET-MAD choosing the steps (151 atoms): 29,196 s on 16 vCPUs (Intel Xeon).", "r²SCAN+rVV10 single point on a slab in our DFT code, with a search for lower electronic states, 2 runs (116 to 151 atoms): 326 to 1,940 s each on 16 vCPUs (AMD EPYC, Intel Xeon).", "optB88-vdW single point on a slab in our DFT code, with a search for lower electronic states, 2 runs (116 to 151 atoms): 128 to 211 s each on 16 vCPUs (AMD EPYC).", "RPBE single point on a slab in our DFT code, with a search for lower electronic states, 2 runs (116 to 151 atoms): 71 to 191 s each on 16 vCPUs (AMD EPYC).", "rev-vdW-DF2 force constants of an adsorbate by finite differences in our DFT code, 6 runs (151 atoms): 1,402 to 4,774 s each on 16 vCPUs (AMD EPYC, Intel Xeon)."]}